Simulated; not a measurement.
{"formula": "ErAsTe", "space_group": "Pnma", "property": "surface energy and band edges", "of": {"face": "(1 0 2)", "terminations": ["half a plane of Te, with As at 0.41 Å and As at 0.56 Å beneath it as cut", "half a plane of Te, with Te at 0.39 Å, As at 0.84 Å and Er at 1.22 Å beneath it as cut"]}, "method": {"name": "r²SCAN on a slab", "program": "our DFT code"}, "notes": ["The cut leaves half of one plane on each side, and a face that ends in a whole plane can have very different values.", "The slab's two sides differ, so its energy and stress are their means, and any pair of numbers is in the order of the terminations.", "The slab is bare and stoichiometric. A learned potential (PET-OMat) chose its cut.", "The values leave out spin–orbit coupling.", "The remaining notes are on the crystal's structure and ground state.", "Er is calculated as trivalent, with its 4f electrons held in the core, so their moment and levels are left out. Its PAW file is pslibrary's, regenerated with an added f projector that was set by agreement with VASP.", "The ground state's values with spin–orbit coupling are our DFT code's without it, plus the changes that VASP finds in r²SCAN, since our DFT code can't add it with our PAW files that hold 4f electrons in the core."], "caution": "Some of these results are doubtful; see the notes after them.", "structure": {"cell": {"a": 7.479, "b": 4.028, "c": 9.842}, "sites": [["Er", "4c", 0.2325, 0.25, 0.1583], ["As", "4c", 0.0969, 0.25, 0.4604], ["Te", "4c", 0.0835, 0.25, 0.851]], "relaxed_in": "r²SCAN", "starting_structure": "a measured one from the Crystallography Open Database", "slab": {"atoms": 120, "thickness_A": 20.6, "surface_cell": {"a": 8.06, "b": 17.91, "gamma": 90.0}}}, "values": {"mean_surface_energy_J_per_m2": null, "ionisation_energy_eV": null, "electron_affinity_eV": null}, "ground_state": {"method": "r²SCAN", "program": "our DFT code", "energy_above_hull_meV_per_atom": 0, "magnetic_order_without_4f_moments": "none"}, "notes_on_the_results": {"notes": ["As cut, the slab seems to have an electric field inside, from a polar cut or from charge that passes between its sides, and it wasn't relaxed. Another termination of this face needn't have one. Such a field tilts a slab's levels, and makes its energy depend on its thickness. So its figures are unreliable, and none is given as a value.", "The cut breaks 9.0 Er–Te (3.09 to 3.22 Å) and 8.3 Er–As (2.97 to 3.14 Å) bonds per nm², besides 6.9 As–Te (3.31 Å) contacts, for the two new faces together.", "The remaining notes are on the crystal's structure and ground state.", "Learned potentials relaxed some other structures of this formula and put them higher, and DFT didn't calculate them, so one may still be lower.", "The ground state's band edges weren't searched for again with spin–orbit coupling, so its gap with that may be too wide.", "Without spin–orbit coupling, a narrow gap in r²SCAN of a compound of Sb, Te, Hg or Tl can be too wide as well as too narrow."], "on_the_method": {"known_error": "None applies, since it gives no value."}}, "run_times": {"this_property": ["The learned potential PET-OMat, first guess at the structure, which DFT may not use (12 atoms): 14 s on 4 vCPUs (AMD EPYC).", "The learned potential PET-OMat, screening and relaxations of candidate slabs, 3 runs (at most 128 atoms): from 27 s (1 face) to 3.3 min (14 faces) on 16 vCPUs (AMD EPYC), summing to 5.1 min.", "Our DFT code, r²SCAN relaxation in a fixed cell, 6 runs (cell with vacuum): from 22 s (24 atoms, 18 k-points, 5 steps) to 21 min (72 atoms, 6 k-points, 24 steps) on 16 vCPUs (Intel Xeon), summing to 41 min.", "Our DFT code, r²SCAN relaxation in a fixed cell (120 atoms, 15 k-points, cell with vacuum, 8 steps): 17 min on 32 vCPUs (Intel Xeon).", "Our DFT code, r²SCAN single point, 12 runs: from 18 s (24 atoms, 72 k-points) to 28 min (120 atoms, 28 k-points, cell with vacuum) on 16 vCPUs, summing to 63 min.", "Our DFT code, r²SCAN single point, 6 runs: from 21 s (12 atoms, 126 k-points) to 77 s (24 atoms, 28 k-points, cell with vacuum) on 4 vCPUs (Intel Xeon), summing to 3.8 min.", "Our DFT code, r²SCAN single point (120 atoms, 28 k-points, cell with vacuum): 13 min on 32 vCPUs (Intel Xeon).", "Our DFT code, r²SCAN single point with band energies, 2 runs (36 atoms, cell with vacuum): 1.7 min (21 k-points, bands at 21 k-points) and 2.5 min (28 k-points, bands at 26 k-points) on 16 vCPUs (Intel Xeon).", "Our DFT code, r²SCAN single point with band energies (12 atoms, 72 k-points, bands at 1 k-point): 19 s on 4 vCPUs (Intel Xeon).", "Our DFT code, HSE06 single point with band energies (12 atoms, 72 k-points, bands at 5 k-points): 5.1 min on 16 vCPUs (Intel Xeon).", "Our DFT code, HSE06 single point, 2 runs (24 atoms, cell with vacuum): 12 min (12 k-points) and 12 min (8 k-points) on 16 vCPUs (Intel Xeon).", "Our DFT code, HSE06 single point (72 atoms, 6 k-points, cell with vacuum): 3.4 h on 32 vCPUs (Intel Xeon).", "Together these used 164 vCPU-hours.", "These runs were for 5 cuts of its faces together."]}}